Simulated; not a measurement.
{"formula": "DyOs2", "space_group": "P6_3/mmc", "property": "surface energy and work function", "of": {"face": "(1 0 -1 0)", "termination": "Dy2Os, with 2 Os at 0.75 Å beneath it as cut"}, "method": {"name": "r²SCAN on a slab", "program": "our DFT code", "known_error": "In our r²SCAN tests, work functions were 0.2 eV too low on average and up to 0.7 (37 faces of 16 crystals), and five elements' mean surface energies within 21% of measurement; compounds' are untested."}, "notes": ["The surface stress is rough: in our test on one face of a metal, it went from 0.8 to 1.9 N/m with the mesh and the thickness.", "The cut breaks 34.2 Dy–Os (3.09 to 3.17 Å), 8.5 Dy–Dy (3.25 Å) and 8.5 Os–Os (2.56 Å) bonds per nm², for the two new faces together.", "The slab is bare and stoichiometric. A learned potential (PET-OMat) chose its cut and starting positions, from which r²SCAN relaxed it. A reconstruction may have been missed, and no other thickness was tried.", "The values leave out spin–orbit coupling.", "The remaining notes are on the crystal's structure and ground state.", "Dy is calculated as trivalent, with its 4f electrons held in the core, so their moment and levels are left out. Its PAW file is pslibrary's, regenerated with an added f projector that was set by agreement with VASP.", "The ground state's values with spin–orbit coupling are our DFT code's without it, plus the changes that VASP finds in r²SCAN, since our DFT code can't add it with our PAW files that hold 4f electrons in the core."], "structure": {"cell": {"a": 5.261, "c": 8.897}, "sites": [["Dy", "4f", "1/3", "2/3", 0.0656], ["Os", "2a", 0, 0, 0], ["Os", "6h", 0.8289, 0.6578, 0.25]], "relaxed_in": "r²SCAN", "starting_structure": "a calculated one from the Materials Project", "slab": {"atoms": 36, "thickness_A": 13.7, "surface_cell": {"a": 5.26, "b": 8.9, "gamma": 90.0}}}, "values": {"surface_energy_J_per_m2": 2.28, "work_function_eV": 3.15, "tensile_surface_stress_averaged_over_directions_N_per_m": 3.8, "outer_atoms_move_out_from_slab_middle_A": {"Dy": 0.13, "Os": -0.12}}, "ground_state": {"method": "r²SCAN", "program": "our DFT code", "energy_above_hull_meV_per_atom": 0, "magnetic_order_without_4f_moments": "none"}, "run_times": {"this_property": ["The learned potential PET-OMat, first guess at the structure, which DFT may not use (12 atoms): 12 s on 4 vCPUs (AMD EPYC).", "The learned potential PET-OMat, screening and relaxations of candidate slabs, 4 runs (at most 112 atoms): from 56 s (1 face) to 3.2 min (12 faces) on 16 vCPUs (AMD EPYC), summing to 7.4 min.", "Our DFT code, r²SCAN relaxation in a fixed cell, 5 runs (cell with vacuum): from 36 s (24 atoms, 49 k-points, 6 steps) to 4.3 min (72 atoms, 16 k-points, 10 steps) on 16 vCPUs, summing to 12 min.", "Our DFT code, r²SCAN single point, 10 runs: from 18 s (12 atoms, 968 k-points) to 2.9 min (72 atoms, 36 k-points, cell with vacuum) on 16 vCPUs, summing to 15 min.", "Together these used 9.3 vCPU-hours.", "These runs were for 5 cuts of its faces together."]}}